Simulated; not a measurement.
{"formula": "Hf", "space_group": "P6_3/mmc", "property": "the elastic constants, and the bulk, shear and Young's moduli, in HSE06", "method": {"name": "small strains in HSE06, starting from the crystal as relaxed in HSE06", "program": "dft", "run_in": "HSE06", "as_run": ["The DFT code strained the relaxed crystal in HSE06. Its stresses are corrected for a coarse k-mesh by runs of r²SCAN. r²SCAN has next to no gap there, so that correction is rough."], "in_general": "The crystal is relaxed in HSE06, with D3 dispersion if its ground state is in HSE06+D3 or has layers, chains or molecules, and strained slightly along each independent direction, in its magnetic order. Each cell's atoms are relaxed on a coarse k-mesh, and r²SCAN's change of stress on a fine one corrects for that, except in magnetic, correlated or nearly gapless insulators. The moduli are Hill's means at 0 K. The DFT code relaxes the crystal and each strained cell's atoms, and gives the stresses. Our own scripts combine them and fit the constants."}, "caution": "Some of these results are doubtful; see the notes after them.", "structure": {"cell": {"a": 3.22, "c": 5.073}, "sites": [["Hf", "2c", "1/3", "2/3", 0.25]], "relaxed_in": "HSE06", "starting_structure": "a measured one from the Crystallography Open Database"}, "values": {"bulk_modulus_in_HSE06_in_GPa": 111, "shear_modulus_in_HSE06_in_GPa": 72, "Young's_modulus_in_HSE06_in_GPa": 178}, "notes_on_the_results": {"notes": ["The DFT code strained the relaxed crystal in HSE06. Its stresses are corrected for a coarse k-mesh by runs of r²SCAN. r²SCAN has next to no gap there, so that correction is rough.", "Elastic constants in GPa (atoms relaxed under strains of about 2%, x along a and y in the plane of a and b): C₁₁ = 204, C₁₂ = 67.7, C₁₃ = 60.4, C₃₃ = 214, C₄₄ = 74.4.", "A polycrystal, by Hill's mean: bulk modulus 111 GPa, shear modulus 72.1 GPa, Young's modulus 178 GPa, Poisson's ratio 0.23.", "With 1,764 k-points on the coarse mesh in place of 1,152, the bulk and shear moduli are 111 and 71.7 GPa, and single strains' stiffnesses move by up to 2%.", "Held at the hybrid's lattice and not its own, and with its atoms relaxed, r²SCAN gives a bulk modulus of 104 GPa and a shear modulus of 60.4 GPa."], "on_the_method": {"caveats": ["With 1,764 k-points on the coarse mesh in place of 1,152, the bulk and shear moduli are 111 and 71.7 GPa, and single strains' stiffnesses move by up to 2%."]}}, "run_times": {"this_calculation": ["r²SCAN relaxation in a fixed cell for the elastic constants, 5 runs (2 atoms, 10,000 k-points): from 5 s (1 step) to 1.7 min (3 steps) on 16 vCPUs, summing to 2.8 min.", "HSE06 relaxation in a fixed cell for the elastic constants, 4 runs (2 atoms, 1,152 k-points): from 29 s (1 step) to 4.2 min (3 steps) on 16 vCPUs (AMD EPYC), summing to 8.3 min.", "r²SCAN single point for the elastic constants, 10 runs (2 atoms): from 2 s (1,152 k-points) to 10 s (1,764 k-points) on 4 vCPUs (AMD EPYC), summing to 62 s.", "r²SCAN single point for the elastic constants, 2 runs (2 atoms, 10,000 k-points): 11 to 12 s each on 16 vCPUs (AMD EPYC).", "HSE06 single point for the elastic constants, 4 runs (2 atoms, 1,764 k-points): 46 s to 2.9 min each on 16 vCPUs (AMD EPYC), summing to 7.4 min.", "Together these used 5.1 vCPU-hours."]}}